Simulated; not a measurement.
{"formula": "Ba2NpVO6", "space_group": "C2/m", "property": "magnetic ground state among collinear orders", "method": {"name": "r²SCAN+U (U = 1 eV on Np and 1 eV on V)", "program": "dft", "known_error": "On oxides and halides with a U in our tests, it told rightly whether a magnet has a net moment or is an antiferromagnet in 158 of 184, missed measured ordered moments by 0.3 μB on average, and gave an order to 10 of 11 that really have none."}, "notes": ["The moments are spins alone, and a site's is that within a sphere whose radius is about 0.4 of its atom's shortest bond.", "A label such as O1 counts that element's sites, in the structure's order.", "The values with spin–orbit coupling rest on a further run, with no atom moved and the spins started along c. All the others leave it out. A small change in an actinide's spin doesn't show that the coupling matters little.", "The moments on neptunium are the spins alone, without the orbital moment, which opposes the spin and is usually as large or larger. The real moments on neptunium, and their order, may be quite different, or they may vanish.", "In our tests on oxides, the gap in r²SCAN with a U missed measured ones by 0.5 eV on average, and was about as often too wide as too narrow.", "With spin–orbit coupling a gap in r²SCAN+U is usually too narrow, so it needn't be nearer the real one than the gap without.", "With a U, an order of the d orbitals can distort a crystal far more than it really does."], "caution": "Some of these results are doubtful; see the notes after them.", "structure": {"cell": {"a": 10.195, "b": 5.902, "c": 5.915, "beta": 125.06}, "sites": [["Ba", "4i", 0.2498, 0, 0.7485], ["Np", "2a", 0, 0, 0], ["V", "2d", 0, 0.5, 0.5], ["O", "4i", 0.2489, 0, 0.2443], ["O", "8j", 0.0035, 0.2603, 0.2644]], "relaxed_in": "r²SCAN+U (U = 1 eV on Np and 1 eV on V)", "starting_structure": "a calculated one from the Alexandria database"}, "values": {"magnetic_order": "antiferromagnetic", "kind_of_order_is_decided_in_this_method": true, "net_moment_μB_per_formula_unit": 0.0, "site_moments_μB": {"Np": [1.79, -1.79], "V": [1.47, -1.47], "O1": [0.06, -0.06]}, "with_spin_orbit": {"sizes_of_spin_moments_μB": {"Np": 1.66, "V": 1.47}}, "without_it_on_the_same_k_points": {"sizes_of_spin_moments_μB": {"Np": 1.79, "V": 1.47}}, "list_of_orders": [{"order": "spins opposed in 1/3 of the Np–V pairs at 4.18 Å", "energy_meV_per_magnetic_atom": -1.2}, {"order": "the ground state's order (spins opposed in 2/3 of the Np–V pairs at 4.18 Å)", "energy_meV_per_magnetic_atom": -1.1}, {"order": "parallel spins", "energy_meV_per_magnetic_atom": 0}, {"order": "spins opposed in 1/6 of the Np–V pairs at 4.18 Å", "energy_meV_per_magnetic_atom": 3.3}, {"order": "Np opposed to V (spins opposed in all of the Np–V pairs at 4.18 Å)", "energy_meV_per_magnetic_atom": 13.8}]}, "ground_state": {"method": "r²SCAN+U", "program": "dft", "energy_above_hull_meV_per_atom": 58}, "notes_on_the_results": {"notes": ["By their coarse meshes of k-points, the list's energies can be several meV off.", "The crystal's structure is within 0.1 Å of space group Fm-3m.", "The crystal's relaxation began in space group Fm-3m with 10 atoms in the primitive cell, and didn't keep that symmetry.", "The lowest calculated mixture of competing phases rests on the fitted energy of V, with which that metal's compounds are usually off by 0.1 eV for each of its atoms, and seldom by over 0.3. Alloys and other metal-rich compounds of V are left out in r²SCAN+U, and one of them might lower the mixture.", "Spins are opposed in 2/3 of the Np–V pairs at 4.18 Å and in 2/3 of the Np–Np pairs at 5.91 Å. The spins form alternating (1 0 −1) layers, 3.0 Å apart. In the usual cubic axes of the undistorted crystal, they are (110) layers. The pairs that O bridges at over 140° are Np–O–V at 4.18 Å (178°), 2/3 opposed.", "This is the lowest state found from 11 collinear starts. The list's distances and energies, per Np or V atom, are from rougher runs with fewer k-points, on the structure relaxed from parallel spins. With the two compared states relaxed and with the full k-points, this state lies 2.2 meV per Np or V atom below parallel spins. The order that is lowest in the list has no final run to set against this one, so the pattern of the opposed spins is in doubt. The list leaves out further states, from +4.5 up.", "The electrons with a U may settle in several states, and this is the lowest that a search found in this cell. The orbitals with a U have less symmetry than the starting structure, and the atoms were free to follow. A run that starts from free atoms' orbitals, with high parallel spins, ends instead in a metal. That lies 38 meV per atom above the lowest state that a search of the orbitals finds, with both on a starting guess that a learned potential had relaxed and DFT hadn't."]}}